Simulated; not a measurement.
{"formula": "Zr3Rh3Zn2", "space_group": "P6_3/mcm", "property": "Bader charges", "method": {"name": "r²SCAN, with Bader's analysis of the density", "program": "our DFT code", "known_error": "In our tests on over 100 crystals, our DFT code's and VASP's mean charges of an element differed by 0.01 e in the median, and by about 0.3 e at most, in perchlorates, where our DFT code's match a calculation with all the electrons."}, "notes": ["A Bader charge is not an oxidation state: in a salt it's usually smaller, and in an alloy it also counts how the atoms share the space.", "Our own script averages the atoms' charges, and gives any maximum of the density on a bond between two like atoms of a non-metal or metalloid to those atoms.", "Electrons between the atoms, as in an electride, count as an atom's unless the density has a maximum there."], "structure": {"cell": {"a": 7.755, "c": 5.254}, "sites": [["Zr", "6g", 0.2569, 0, 0.25], ["Rh", "6g", 0.6058, 0, 0.25], ["Zn", "4d", "1/3", "2/3", 0]], "relaxed_in": "r²SCAN", "starting_structure": "a calculated one from the Alexandria database"}, "values": {"mean_charges_e": {"Zr": 1.4, "Rh": -1.51, "Zn": 0.15}, "mean_basin_volumes_Å3": {"Zr": 15.5, "Rh": 21.5, "Zn": 13.0}}, "ground_state": {"method": "r²SCAN", "program": "our DFT code", "energy_above_hull_meV_per_atom": 99, "magnetic_order": "none"}, "run_times": {"this_property": ["Our DFT code, r²SCAN single point with Bader charges (16 atoms, 490 k-points): 1.7 min on 4 vCPUs (Intel Xeon)."]}}